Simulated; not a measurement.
{"property": "core-level binding energies and their shifts (XPS)", "surface": "bare TiN(100)", "species": "NiCp2 (bis(cyclopentadienyl)nickel), after a reaction on the surface. It is split into C5H5Ni (bonded to the surface's N) and C5H5 (bonded to the surface's Ti). Within the adsorbate 5 Ni–C bonds opened.", "series": ["Core levels of the products of the adsorption of the compounds MCp2 on bare TiN(100), changing the central atom M", "Core levels of the products of the adsorption of NiCp2 on the metals, nitrides and oxides that meet in selective deposition, changing the surface"], "slab": "The slab was cut from the bulk crystal, with 4 atomic layers. The lowest 2 are held at the bulk's places. Here its cell has 52 Ti, 52 N, Ni, 10 C and 10 H in all, on 1.16 nm², which makes 0.86 of the added species per nm².", "definition": "A binding energy is the energy that takes one electron out of that atom's core shell, with the other electrons relaxed and the nuclei held, as in the main line of an X-ray photoelectron spectrum (XPS). It counts from the Fermi level. For a shift from a gas, the clean face's work function is added. A shift is this line less the other, so that a positive one is a higher binding energy. Its initial-state part is the change in the depth of the shell's Kohn–Sham level without a hole, and its final-state part is the rest, which is negative where the hole is better screened. Satellites, multiplets and vibrations are left out.", "method": "Plane-wave PAW DFT in VASP 6.6.1, in r²SCAN, RPBE and PBEsol, all on that one structure, with a cutoff of 450 eV, real-space projectors, Gaussian smearing of 0.15 eV, a Γ-centred 3×3 mesh, and the Coulomb kernel cut off across the vacuum. The PAW files are Ti_sv, N_GW, Ni, C and H. Each energy is the difference of two self-consistent total energies, with and without the hole (ΔSCF). The hole is spherical and has no spin, and the rest of the core is frozen. The runs have no spin. The electron goes to the Fermi level. Our own classical correction, for a charge and its mirror image with the calculated dipole, takes out the repulsion of the hole's periodic images. Charges are Bader's, from critic2, and count the hole's own. They're only a rough guide to a shift, since a hole makes its atom's basin swell, and the border between two atoms of one element moves easily. So a species' gain of Bader electrons overstates what the hole draws from the slab, most of all where its atom is bonded to the surface. A bond here is a distance within about 0.4 Å of the sum of two covalent radii.", "scale": "The calculation gives only differences, so each functional is made to match one measured line of each element, which no shift depends on: Ni 2p3/2 at 852.8 eV from the Fermi level in NiAl (as given by Hsu et al., 1988); C 1s at 290.84 eV in CH4 gas (as given by Wang and Chong, 2025); Ti 2p3/2 at 453.8 eV from the Fermi level in titanium (as given by the X-Ray Data Booklet); N 1s at 405.52 eV in NH3 gas (as given by Jana and Herbert, 2023).", "known_errors": "Our lab check was on faces of metals, clean and with atoms or small molecules. r²SCAN missed 19 measured shifts of the substrate's own top atoms by 0.07 eV on average, or 20% of their mean size (RPBE by 0.06 eV and PBEsol by 0.06 eV), and by 0.1 at most, and had the right sign in 15 of the 15 of 0.2 eV or more. It missed 34 binding energies by 0.20 eV on average, or 0.05% (RPBE by 0.26 eV and PBEsol by 0.27 eV), and by 0.7 at most. In a change of those from one species or surface to another it missed by 0.29 eV, or 23% of the changes' mean size. That met our own marks. It had no case like this one, with such a species on this sort of substrate, so these values' errors may be larger. A transition metal's own line in a compound is less sure: r²SCAN missed 6 measured shifts of Ti, Cr, Fe and Co between gases by 0.45 eV on average, or 18% (HSE06 by 0.30 eV). The scale of Ni and Ti is set in a metallic crystal, and carries over to other materials less well. On such scales r²SCAN's binding energies of gases were off from measurements by -0.1 to +0.1 eV for Sn, -1.2 to -0.3 eV for Ti, -1.1 to -0.3 eV for Cr, +0.3 to +0.4 eV for Fe and +0.2 to +0.9 eV for Co (at most 0.3%), and no other element was tested. A distance between such a line and another element's has that error too, and shifts between like compounds should be surer. On the molecules by which we chose the PAW files, r²SCAN's shifts differed on average from those of all-electron PySCF, whose whole core relaxes, by 0.08 eV for Ni (8%; 3 molecules; 0.23 eV in the final-state part alone), 0.05 eV for C (1%; 10 molecules; 0.03 eV in the final-state part alone), 0.09 eV for Ti (3%; 3 molecules; 0.10 eV in the final-state part alone) and 0.04 eV for N (1%; 8 molecules; 0.02 eV in the final-state part alone). In tests on Al, Cu or Ru, a line moved by 0.02 eV on average and 0.07 at most with the holes twice as far apart, at the same coverage (6 holes, in PBEsol); by 0.01 eV on average and 0.02 at most with a finer k-mesh (6 holes, in PBEsol); by 0.04 eV on average and 0.14 at most with a cutoff of 600 eV and exact projectors (6 holes, in r²SCAN). At the top of a tall species the holes' distance moved one by 0.11 eV. No thicker slab of a metal was tested. No shift of a surface species from a free molecule was checked against measurements, and such a one also has the error of the face's vacuum level. The lines are for this coverage, and include the field of the species in the other cells. In three PBEsol tests outside metals, a quarter of the coverage moved a line by 0.14 to 0.37 eV, or 14 to 27% of the species' change to the vacuum level. A line also depends on its structure: bonds 0.02 Å shorter moved one molecule's Hf 4f by 0.22 eV.", "substrate": {"about": "Its own lines are of a hole in a supercell of 128 atoms of the bulk crystal, at the slab's calculated lattice. The scales' crystals have lattices of their own, so even a pure metal's line can differ a little from the one that sets its scale.", "binding_energy_eV": {"Ti 2p3/2": {"r²SCAN": 454.73, "RPBE": 454.75, "PBEsol": 454.76}, "N 1s": {"r²SCAN": 397.22, "RPBE": 397.22, "PBEsol": 397.43}}, "clean_face's_work_function_eV": {"r²SCAN": 2.71, "RPBE": 2.63, "PBEsol": 2.91}, "work_function_with_the_species_in_r²SCAN_eV": 3.61}, "lines": [{"line": "Ni 2p3/2", "atom": "Ni1", "which_is": "Ni in C5H5Ni, bonded to 5 C, and to N of the surface", "atoms_like_it_with_itself": 1, "bond_lengths_ang": {"C": [2.11, 2.12, 2.12, 2.13, 2.13], "surface N": [1.81]}, "height_over_the_clean_face's_outermost_heavy_atom_ang": 1.7, "binding_energy_eV": {"r²SCAN": 852.7, "RPBE": 852.71, "PBEsol": 852.74}, "shifts": [{"from": "free Ni(CO)4's Ni bonded to 4 C", "eV": {"r²SCAN": -6.41, "RPBE": -6.3, "PBEsol": -6.12}, "initial-state_part_in_r²SCAN_eV": -3.64, "final-state_part_in_r²SCAN_eV": -2.77}], "in_r²SCAN": {"bader_charge_without_and_with_the_hole_e": [0.2, 0.41], "species'_gain_of_bader_electrons_with_the_hole": 0.83, "correction_for_the_hole's_images_already_included_eV": 0.0}}, {"line": "C 1s", "atom": "C2", "which_is": "C in C5H5, bonded to H and 2 C, and to Ti of the surface", "atoms_like_it_with_itself": 2, "bond_lengths_ang": {"H": [1.08], "C": [1.41, 1.43], "surface Ti": [2.59]}, "height_over_the_clean_face's_outermost_heavy_atom_ang": 2.5, "binding_energy_eV": {"r²SCAN": 284.1, "RPBE": 284.04, "PBEsol": 284.09}, "shifts": [{"from": "free CH4's C bonded to 4 H", "eV": {"r²SCAN": -4.04, "RPBE": -4.17, "PBEsol": -3.84}, "initial-state_part_in_r²SCAN_eV": -0.54, "final-state_part_in_r²SCAN_eV": -3.5}], "in_r²SCAN": {"bader_charge_without_and_with_the_hole_e": [-0.22, -1.29], "species'_gain_of_bader_electrons_with_the_hole": 0.52, "correction_for_the_hole's_images_already_included_eV": -0.04}}, {"line": "C 1s", "atom": "C3", "which_is": "C in C5H5Ni, bonded to H, 2 C and Ni", "atoms_like_it_with_itself": 5, "bond_lengths_ang": {"H": [1.08], "C": [1.42, 1.43], "Ni": [2.12]}, "height_over_the_clean_face's_outermost_heavy_atom_ang": 3.4, "binding_energy_eV": {"r²SCAN": 284.89, "RPBE": 284.84, "PBEsol": 284.9}, "shifts": [{"from": "free CH4's C bonded to 4 H", "eV": {"r²SCAN": -3.24, "RPBE": -3.37, "PBEsol": -3.04}, "initial-state_part_in_r²SCAN_eV": 0.4, "final-state_part_in_r²SCAN_eV": -3.64}], "in_r²SCAN": {"bader_charge_without_and_with_the_hole_e": [-0.13, -1.24], "species'_gain_of_bader_electrons_with_the_hole": 0.65, "range_of_the_like_atoms'_initial-state_shifts_from_this_one_eV": [-0.21, 0.06], "correction_for_the_hole's_images_already_included_eV": -0.05}}, {"line": "C 1s", "atom": "C4", "which_is": "C in C5H5, bonded to H and 2 C", "atoms_like_it_with_itself": 2, "bond_lengths_ang": {"H": [1.08], "C": [1.39, 1.43]}, "height_over_the_clean_face's_outermost_heavy_atom_ang": 2.8, "binding_energy_eV": {"r²SCAN": 283.9, "RPBE": 283.84, "PBEsol": 283.88}, "shifts": [{"from": "free CH4's C bonded to 4 H", "eV": {"r²SCAN": -4.24, "RPBE": -4.38, "PBEsol": -4.05}, "initial-state_part_in_r²SCAN_eV": -0.67, "final-state_part_in_r²SCAN_eV": -3.57}], "in_r²SCAN": {"bader_charge_without_and_with_the_hole_e": [-0.08, -1.26], "species'_gain_of_bader_electrons_with_the_hole": 0.54, "correction_for_the_hole's_images_already_included_eV": -0.04}}, {"line": "C 1s", "atom": "C5", "which_is": "C in C5H5, bonded to H and 2 C", "atoms_like_it_with_itself": 1, "bond_lengths_ang": {"H": [1.08], "C": [1.41, 1.41]}, "height_over_the_clean_face's_outermost_heavy_atom_ang": 2.5, "binding_energy_eV": {"r²SCAN": 284.25, "RPBE": 284.18, "PBEsol": 284.22}, "shifts": [{"from": "free CH4's C bonded to 4 H", "eV": {"r²SCAN": -3.89, "RPBE": -4.04, "PBEsol": -3.72}, "initial-state_part_in_r²SCAN_eV": -0.16, "final-state_part_in_r²SCAN_eV": -3.73}], "in_r²SCAN": {"bader_charge_without_and_with_the_hole_e": [-0.17, -1.22], "species'_gain_of_bader_electrons_with_the_hole": 0.52, "correction_for_the_hole's_images_already_included_eV": -0.04}}, {"line": "Ti 2p3/2", "atom": "Ti6", "which_is": "surface Ti bonded to 5 N, and to C of the species", "atoms_like_it_with_itself": 2, "bond_lengths_ang": {"N": [2.09, 2.11, 2.12, 2.13, 2.13], "species C": [2.59]}, "height_over_the_clean_face's_outermost_heavy_atom_ang": 0.0, "binding_energy_eV": {"r²SCAN": 454.95, "RPBE": 454.93, "PBEsol": 454.93}, "shifts": [{"from": "the substrate's own line", "eV": {"r²SCAN": 0.22, "RPBE": 0.17, "PBEsol": 0.17}, "initial-state_part_in_r²SCAN_eV": 0.33, "final-state_part_in_r²SCAN_eV": -0.11}], "in_r²SCAN": {"bader_charge_without_and_with_the_hole_e": [1.86, 1.48], "correction_for_the_hole's_images_already_included_eV": 0.0}}, {"line": "N 1s", "atom": "N7", "which_is": "surface N bonded to 5 Ti, and to Ni of the species", "atoms_like_it_with_itself": 1, "bond_lengths_ang": {"Ti": [2.02, 2.14, 2.14, 2.17, 2.17], "species Ni": [1.81]}, "height_over_the_clean_face's_outermost_heavy_atom_ang": -0.1, "binding_energy_eV": {"r²SCAN": 397.44, "RPBE": 397.46, "PBEsol": 397.68}, "shifts": [{"from": "the substrate's own line", "eV": {"r²SCAN": 0.23, "RPBE": 0.24, "PBEsol": 0.24}, "initial-state_part_in_r²SCAN_eV": 0.23, "final-state_part_in_r²SCAN_eV": 0.0}], "in_r²SCAN": {"bader_charge_without_and_with_the_hole_e": [-1.68, -1.43], "correction_for_the_hole's_images_already_included_eV": 0.0}}], "agreement_of_the_functionals": {"shifts_whose_sign_they_agree_on": 7, "shifts_whose_sign_they_disagree_on": 0, "their_mean_span": "0.24 eV, or 7% of the shifts' mean size"}, "clean_face's_top_atoms'_binding_energies_in_r²SCAN_eV": ["N bonded to 5 Ti, 0.0 Å deep: 396.83", "Ti bonded to 5 N, 0.2 Å deep: 454.80", "N bonded to 6 Ti, 2.2 Å deep: 397.44", "Ti bonded to 6 N, 2.2 Å deep: 454.55"], "structure": {"about": "In Å, with z along the outward normal. The atoms with lines are numbered, and the rest of the species and the slab's nearest atoms follow.", "cell_ang": [[10.77, 0.0, 0.0], [0.0, 10.77, 0.0], [0.0, 0.0, 21.0]], "atoms": ["Ni1 0.00 0.00 0.00", "C2 -1.68 -4.57 0.85", "C3 1.21 -0.35 1.71", "C4 -2.44 -2.42 1.08", "C5 -3.09 -4.59 0.80", "Ti6 -1.39 -4.76 -1.72", "N7 -0.14 -0.21 -1.80", "C 1.55 0.92 1.15", "C 0.37 1.73 1.18", "C -0.68 0.95 1.76", "C -0.15 -0.33 2.09", "H 1.90 -1.18 1.84", "H 2.53 1.24 0.85", "H 0.30 2.77 0.91", "H -1.69 1.29 1.94", "H -0.69 -1.13 2.55", "C -3.57 -3.26 0.86", "C -1.29 -3.21 1.08", "H -4.61 -2.98 1.01", "H -2.48 -1.35 1.20", "H -0.27 -2.87 1.19", "H -1.05 -5.44 1.00", "H -3.70 -5.48 0.76", "Ti -0.13 -0.21 -3.82", "N -1.38 -4.76 -3.81", "N -1.80 -2.69 -1.77", "N -0.97 -6.84 -1.68", "N 0.70 -4.34 -1.69", "N -3.47 -5.20 -1.81", "Ti -2.23 -0.63 -1.77", "Ti 0.27 -2.31 -1.77", "Ti -0.56 1.92 -1.79", "Ti 1.99 0.22 -1.79", "Ti -3.85 -3.11 -1.71", "N 0.28 -2.27 -3.80", "N -2.21 -0.62 -3.80", "N -0.55 1.87 -3.81", "N 1.94 0.21 -3.81", "N 1.54 -8.46 -1.74", "Ti -3.44 -5.15 -3.85", "Ti -1.80 -2.70 -3.83", "Ti -0.97 -6.81 -3.84", "Ti -3.04 -7.25 -1.85", "Ti 0.68 -4.34 -3.84", "Ti 1.11 -6.40 -1.84", "N 2.36 -1.86 -1.70", "N 4.01 0.63 -1.68"]}, "run_times": ["the ground state of a slab in VASP, in PBEsol and then RPBE and then r²SCAN (125 atoms): 3,360 s on 16 vCPUs (AMD EPYC).", "a core hole of a slab in VASP, in PBEsol and then RPBE and then r²SCAN, 7 runs (125 atoms): 2,535 to 5,776 s each on 16 vCPUs (AMD EPYC, Intel Xeon)."]}